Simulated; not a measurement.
{"formula": "MoRu", "space_group": "Cmmm", "property": "orbital make-up of the electronic states", "method": {"name": "r²SCAN, with Löwdin's projections of the states", "program": "our DFT code", "known_error": "In our tests on 61 crystals, our DFT code and VASP agreed within 0.05 eV on a centre and 1 point on a share nine times in ten, but another choice of orbitals often changes a share by 10 to 60% of itself, and typically moves a centre by 0.1 eV, or by 0.3 for an early metal's d and 0.7 for a metal's p."}, "notes": ["Our DFT code projects the states on free atoms' orbitals, made orthogonal by Löwdin's method, and our own script averages over energy, so counts and shares are approximate.", "A shell's centre is the mean energy of the middle 80% of its filled states, over all its element's atoms, and its marks are the means around their 10% and 90% points. Its count includes its share of the bonds, so a formally empty shell has one too.", "Energies are from the Fermi level, and states are counted down to −12 eV, or −17 for Mo 4d. A shell may have gaps between its marks, so its centre is a mean and needn't be a level. Weight in a distant band can pull a mark far out, and the centre too.", "Densities of states are of both spins, and are converged to about 5%, except beside narrow peaks and in dips. Those at the Fermi level are averaged over about 0.1 eV, so beside a steep edge they take in its tail.", "The rest of the states lies in shells that aren't named, such as most elements' outer s, or in no orbital, as between the atoms. Most metals' empty p shells aren't projected on, so their neighbours' counts and shares take in part of that weight."], "values": {"filled_shells": {"Mo 4d": {"electrons_per_atom": 5.1, "centre_eV": -2.87, "lower_mark_eV": -5.1, "upper_mark_eV": -0.6}, "Ru 4d": {"electrons_per_atom": 7.2, "centre_eV": -2.83, "lower_mark_eV": -4.9, "upper_mark_eV": -0.8}}, "states_at_the_fermi_level_per_eV_per_atom": 0.47, "mean_states_per_eV_per_atom_in_ranges_from_the_fermi_level": {"−1.5 to 0 eV": 1.13, "−0.3 to 0 eV": 0.58, "0 to 0.3 eV": 0.4, "0 to 1.5 eV": 0.82}, "shares_at_the_fermi_level_percent": {"Mo 4d": 52, "Ru 4d": 36, "the rest": 12}, "states_at_the_fermi_level_per_eV_per_atom_of_its_element": {"Mo 4d": 0.48, "Ru 4d": 0.34}}, "structure": {"cell": {"a": 6.055, "b": 6.733, "c": 2.869}, "sites": [["Mo", "4g", 0.2062, 0, 0], ["Ru", "4j", 0, 0.2855, 0.5]], "relaxed_in": "r²SCAN", "starting_structure": "a calculated one from the Alexandria database"}, "ground_state": {"method": "r²SCAN", "program": "our DFT code", "energy_above_hull_meV_per_atom": 47, "magnetic_order": "none"}, "notes_on_the_results": {"notes": ["Within 1.5 eV of the Fermi level the density of states, per eV and atom and averaged over about 0.1 eV, is highest (1.67) at −0.85 eV. Within 1.5 eV of the Fermi level it is lowest (0.36) at +0.30 eV."]}, "run_times": {"this_property": ["Our DFT code, r²SCAN single point with density of states (4 atoms, 768 k-points, 5,175-point k-mesh for the density of states): 29 s on 4 vCPUs (AMD EPYC)."]}}